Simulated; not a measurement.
{"material": "amorphous Cu₆₆Si₃₄", "nominal_atomic_percent": {"Cu": 66.0, "Si": 34.0}, "how_its_cells_were_made": "The learned potential PET-MAD-S 1.6 cooled 6 melts of about 100 atoms (starting temperature 1100 to 1200 K) at 12 to 38 K/ps, with its pressure corrected to DFT's, to 45% of their starting temperature, and then to 300 K in a few ps. VASP, in r²SCAN at one k-point, without spin, then relaxed each glass's atoms and volume at 0 K. So fast a quench leaves more disorder than a real glass has, and the composition may really crystallise or unmix.", "cell": "Number 3 of 6. One cell's values scatter about the glass's.", "atoms_in_the_cell": {"Cu": 66, "Si": 34}, "structure": {"method": "A learned potential's quench, relaxed in r²SCAN by VASP.", "cubic_cell_side_angstrom": 10.848, "positions_angstrom": {"Cu": [[1.84, 10.68, 2.73], [7.86, 0.1, 4.27], [8.94, 3.3, 9.5], [3.15, 6.16, 3.41], [3.45, 8.59, 10.3], [7.77, 6.88, 8.16], [9.66, 6.33, 5.83], [0.42, 1.23, 1.31], [8.07, 9.25, 0.57], [10.57, 10.61, 6.24], [1.44, 9.84, 0.34], [8.71, 6.84, 1.63], [8.92, 8.82, 5.39], [3.45, 9.48, 4.23], [3.02, 5.05, 5.77], [5.96, 0.88, 1.18], [7.0, 3.82, 7.94], [5.53, 0.22, 5.28], [10.28, 6.76, 8.39], [5.23, 6.37, 4.91], [5.39, 4.89, 0.16], [10.41, 0.57, 3.69], [1.48, 7.85, 2.49], [3.17, 1.88, 8.77], [2.43, 4.11, 10.18], [0.36, 4.3, 6.24], [0.68, 2.21, 7.82], [9.17, 2.72, 1.09], [8.86, 3.99, 5.17], [6.47, 8.66, 4.55], [4.72, 8.92, 6.31], [1.08, 6.45, 4.75], [8.08, 2.35, 3.32], [3.49, 4.33, 1.62], [10.81, 5.69, 2.67], [6.68, 7.03, 10.78], [9.64, 0.53, 8.5], [3.58, 1.22, 4.05], [8.38, 8.96, 3.0], [9.35, 8.96, 7.86], [0.28, 4.52, 8.82], [1.06, 8.64, 8.75], [8.26, 0.82, 10.65], [10.5, 9.54, 1.95], [3.69, 0.26, 0.08], [4.59, 4.06, 8.75], [1.12, 3.7, 1.56], [9.15, 2.44, 7.06], [3.3, 7.81, 8.02], [5.7, 8.47, 8.93], [5.39, 2.08, 7.23], [4.17, 6.94, 1.19], [4.07, 3.67, 3.99], [10.13, 5.2, 0.22], [2.38, 2.56, 5.81], [6.57, 4.22, 4.22], [10.41, 3.16, 3.31], [5.33, 6.47, 7.36], [0.26, 7.58, 0.18], [2.16, 9.54, 6.59], [5.95, 10.6, 7.69], [5.47, 9.2, 0.77], [1.49, 6.32, 7.2], [6.61, 2.82, 10.31], [7.89, 6.51, 4.01], [6.21, 3.39, 1.87]], "Si": [[3.65, 0.59, 6.66], [5.18, 4.21, 6.27], [1.78, 5.93, 1.02], [8.81, 0.39, 2.01], [8.59, 4.58, 2.6], [0.25, 2.84, 10.43], [5.46, 10.08, 3.0], [8.19, 10.82, 6.64], [4.57, 6.48, 9.59], [1.61, 4.17, 3.96], [1.91, 6.44, 9.52], [6.47, 7.68, 2.31], [5.75, 1.71, 3.43], [10.25, 7.77, 3.75], [1.67, 0.34, 5.03], [6.99, 8.64, 6.85], [8.89, 7.37, 10.13], [2.37, 4.03, 7.8], [3.09, 7.44, 5.57], [7.37, 1.45, 8.54], [7.26, 5.69, 6.16], [0.02, 2.12, 5.37], [10.04, 9.66, 10.12], [7.19, 2.1, 5.6], [4.32, 2.57, 0.11], [6.28, 10.56, 9.98], [2.78, 1.99, 1.98], [5.33, 5.52, 2.66], [7.74, 4.78, 0.35], [0.23, 8.19, 6.31], [9.1, 4.84, 7.61], [2.81, 10.31, 8.79], [0.86, 0.66, 9.62], [3.34, 9.12, 1.81]]}}, "density": {"method": "The volume that VASP's r²SCAN gave after the learned potential's quench.", "known_error": "Against 31 measured amorphous metals it was 3% high on average, and its root-mean-square error in a change was 9%.", "g_per_cm3": 6.7}, "resistivity": {"method": "Calculated by the Kubo–Greenwood formula, in r²SCAN without spin, by our plane-wave PAW DFT code, at 500 eV on a shifted 3×3×3 mesh. The formula's delta function is broadened to a half-width of 0.1 eV at 1/e of its height. The conductivity is averaged over the axes. The structure is VASP's relaxed one, with no thermal motion, so the temperature enters only by the Fermi function. Spin–orbit coupling, localisation beyond the cell, and a real sample's impurities, voids and surfaces are left out.", "known_error": "It narrowly missed our bar on 93 measured amorphous metals with under 40% of Mn, Fe and Co. It was about 10% low on average, and the root-mean-square error of the logarithm was 26% (32% among films), against 53% for one constant. By a split made afterwards, the 71 that are based on transition metals give 21% against 28%, with 83% of clearly different pairs in the right order, where our bar is 85%. All ten that measure over 300 µΩ cm came out at 0.4 to 0.7 of that. Only one of the 93 held nitrogen, and none was a boride or phosphide of an early transition metal.", "cautions": ["Some of these results are doubtful; see the notes after them."], "at_300_k_microohm_cm": 100.0, "at_other_broadenings_microohm_cm": {"0.05 eV": 130.0, "0.2 eV": 109.0, "0.4 eV": 115.0}, "notes_on_the_results": {"cautions": ["Halving or doubling the broadening changes it by over a fifth, so it isn't converged.", "Among the checked alloys that were calculated at 100 to 200 µΩ cm, one constant did as well as this method (22%), so a small difference from another such alloy may not be real."]}}, "density_of_states": {"method": "Our sums over the same levels, in r²SCAN without spin, by our plane-wave PAW DFT code, each broadened by exp(−x²/s²) with s = 0.15 eV, and counting both spins.", "known_error": "It wasn't checked against measurements. A measured Sommerfeld coefficient is larger than the bare one, by the electrons' coupling to vibrations and spins.", "at_the_fermi_level_per_ev_and_atom": 0.27}, "run_times": ["r²SCAN ground state and Kubo–Greenwood sums in our DFT code (100 atoms): 178 s on 16 vCPUs (AMD EPYC)."]}